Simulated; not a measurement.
{"formula": "CsKMn2Cl6", "space_group": "C2/c", "property": "band gap", "method": {"name": "HSE06, without phonons or spin–orbit coupling", "program": "dft"}, "notes": ["Excitations within a partly filled d shell can absorb light far below this gap.", "The remaining notes are on the crystal's structure and ground state.", "r²SCAN+U+rVV10 can choose the wrong magnetic order, or give one to a crystal that really has none."], "values": {"band_gap_eV": 5.61, "gap_type": "direct", "valence_top_at": "Γ", "conduction_bottom_at": "Γ", "least_direct_gap_eV": 5.61, "sizes_of_the_largest_moments_within_atomic_spheres_μB": {"Mn": 4.31}}, "structure": {"cell": {"a": 14.17, "b": 12.64, "c": 7.331, "beta": 103.79}, "sites": [["Cs", "4e", 0, 0.1844, 0.25], ["K", "4e", 0, 0.6042, 0.25], ["Mn", "8f", 0.2185, 0.092, 0.7577], ["Cl", "8f", 0.1132, 0.4148, 0.1573], ["Cl", "8f", 0.1417, 0.0284, 0.0027], ["Cl", "8f", 0.1617, 0.2612, 0.6684]], "relaxed_in": "r²SCAN+U+rVV10 (U = 1.7 eV on Mn)", "starting_structure": "a calculated one from the Alexandria database"}, "ground_state": {"method": "r²SCAN+U+rVV10", "program": "dft", "energy_above_hull_meV_per_atom": 98, "band_gap_eV": 4.79, "magnetic_order": "antiferromagnetic"}, "notes_on_the_results": {"on_the_method": {"known_error": "We have no test on such salts of divalent manganese, and in our tests on ten ionic halides without moments, to which it gave 4 to 6 eV, HSE06 was 1.1 to 2.6 eV narrower than the measured band gap."}}, "run_times": {"this_property": ["HSE06 single point with band energies (20 atoms, 12 k-points, bands at 4 k-points, spin-polarised): 2.5 min on 16 vCPUs (Intel Xeon)."]}}